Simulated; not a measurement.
{"title": "On bare wurtzite ZnO(10-10), Al(CH₃)₃ converts the oxide: one Zn atom leaves with CH₃ ligands, and the rest of the reagent stays", "sort": "conversion", "process": "A model of a step in thermal atomic layer etching. Materials and reagents are varied systematically, so this pair needn't be a known or workable etch.", "surface": "bare wurtzite ZnO(10-10). The reacting atom is one of the top Zn atoms, chosen for its low coordination. It starts with 3 O as neighbours.", "notation": "Each energy is that of its equation's right side less the left, so it's negative where energy is released. What isn't in square brackets is a gas.", "series": [{"series": "On oxides, Al(CH₃)₃ converts the oxide: a metal atom leaves with CH₃ ligands, and the rest of the reagent stays", "what_changes": "the surface", "here": "bare wurtzite ZnO(10-10)"}, {"series": "On bare wurtzite ZnO(10-10), M(CH₃)₃ converts the oxide: one Zn atom leaves with CH₃ ligands, and the rest of the reagent stays", "what_changes": "the central atom M", "here": "Al"}], "method": {"slab": "The slab was cut from the bulk crystal, with 4 bilayers, of which the lowest 2 are held. Its back is bare and relaxed. For this record DFT relaxed all but the 64 held atoms of the slab's 128 (Zn₆₄O₆₄), in a periodic cell of 12.23 by 12.23 Å at 116° (1.34 nm²) that is 30 Å high.", "dft": "Plane-wave PAW DFT in our DFT code, with a cutoff of 570 eV (around which the plane waves fade out), the Γ point alone, Gaussian smearing of 0.02 eV and a dipole correction. Each gas is one molecule in a box, at the same cutoff. Structures were converged on r²SCAN+rVV10's own forces, to 0.03 eV/Å unless a doubt says otherwise, by our optimiser, in which a learned potential only chooses the next point. Each energy is then a single point with a search for lower electronic states, magnetic ones included. The values in HSE06-D3(BJ), rev-vdW-DF2, RPBE and ωB97M-V are such single points on r²SCAN+rVV10's structures, and not those methods' own minima or saddles. RPBE has no dispersion term, so can put a state that dispersion binds, as it does a large adsorbed molecule, far too high.", "search": "Each changed surface was searched with the potential PET-MAD-S 1.6, learned from r²SCAN without spin, with D3(BJ) added, in 432 relaxations from random starts, short hot dynamics, ligands placed anew and hops of anions. Only forms in which every ligand is whole and bonded to some metal atom or the new centre, and no other metal atom has moved by over 1.6 Å, were counted. Those counts include a deeper search, from new starts and with more moves of anions, for the surface with 1 Al in place of its Zn atom, and 1 CH₃ adsorbed. Molecules' shapes and spins were searched with the learned potential OrbMol-v2. DFT relaxed the lowest one or few of each, and its own lowest is given. A lower form may exist."}, "known_errors": ["This sort of step hasn't been checked against measurements on surfaces.", "A search with twice the effort and another seed led DFT to a form of one of the changed surfaces over 0.1 eV lower in 11 of 46 repeated cases (by up to 1.33 eV). Those repeats were made without any deeper search. On halides, slabs with 1.5 to 2.1 times the atoms changed 12 cases' energies by 0.076 eV on average (2.1% of their mean size), and by at most 0.22. VASP, on the same structures and where it found the same total moments, changed 26 cases' energies by 0.035 eV on average (1.3% of their mean size), and by at most 0.18. A finer k-mesh changed 24 cases' energies by 0.007 eV on average (0.2% of their mean size), and by at most 0.08.", "With two or more ligands on the atom, one search alone can miss a far lower form. ", "Molecules and crystals passed our check of the changes between like cases, against measured or tabulated enthalpies, which include the vibrations that these energies lack. r²SCAN+rVV10's mean errors, with their shares of the enthalpies' mean size, were 0.17 eV (5%) for 19 sublimations of halides, 0.10 eV (9%) for 13 gaseous dimers and adducts, 0.31 eV (33%) for 9 gas reactions that each exchange two to four F for Cl (half of it from InF₃ alone) and 0.33 eV (35%) for 4 reactions that form gaseous acetylacetonates. In the first two groups its values mostly lie above the enthalpies. On r²SCAN+rVV10's structures the four shares were 4, 8, 50 and 52% in HSE06-D3(BJ); 11, 10, 39 and 46% in rev-vdW-DF2; 43, 42, 41 and 53% in RPBE; 4, 5, 35 and 24% in ωB97M-V.", "Energies are electronic ones, extrapolated to no smearing, with no zero-point, thermal or entropy terms and no spin–orbit coupling. They hold for this slab and coverage, and the slab's size wasn't varied for this case.", "These are differences between minima. No barrier was calculated, nor any decomposition of the ligands, and each gas is the one written molecule, though some would condense or form larger ones.", "A conversion counts from the free reagent and the bare surface, so it includes the binding of all that stays. The merely adsorbed reagent may lie far lower, so a negative value doesn't show that the oxide is etched."], "values": [{"quantity": "energy of the conversion", "definition": "[the starting surface] + Al(CH₃)₃ → [the surface with 1 Al in place of its Zn atom, and 1 CH₃ adsorbed] + Zn(CH₃)₂", "eV": {"r²SCAN+rVV10": -2.71, "HSE06-D3(BJ)": -2.76, "rev-vdW-DF2": -2.75, "RPBE": -2.57, "ωB97M-V": -2.82}, "agreement": "The 4 methods with dispersion agree on the sign, and span 0.11 eV, or 4% of r²SCAN+rVV10's value. RPBE, without dispersion, has the same sign as r²SCAN+rVV10."}], "states": {"about": "All of these are r²SCAN+rVV10's, unless a key names another method. An atom's number is its place in the cell, and a bonded neighbour is any atom within about 1.3 times the sum of the covalent radii. A slab's gap and edges are those of the whole thin slab at its k-points, surface states and underside included, so they aren't the material's own. Where a molecule has no bound empty level, its LUMO is a state of its box. The dipole is the whole cell's, and is positive where its positive end is on top. Numbers differ from state to state. Positions are those of the reacting atom, its ligands and their bonded neighbours, or of the atoms around a vacancy, with the vacuum along +z.", "each": [{"state": "the starting surface", "formula": "Zn₆₄O₆₄", "bonded_neighbours_Å": {"Zn115": "O123 1.84, O107 1.91, O110 1.91"}, "bonds_that_tie_it_to_the_surface_Å": {"Zn115": [1.84, 1.91, 1.91]}, "bader_charges_e": {"Zn115": 1.25}, "gap_eV": {"r²SCAN+rVV10": 1.26, "HSE06-D3(BJ)": 2.55}, "band_edges_from_the_vacuum_eV": {"r²SCAN+rVV10": {"highest_filled": -5.91, "lowest_empty": -4.65}, "HSE06-D3(BJ)": {"highest_filled": -6.72, "lowest_empty": -4.17}}, "dipole_e_Å": -0.02, "positions_Å": "O107 -3.77 9.94 14.35; O110 -5.47 7.20 14.35; Zn115 -3.92 8.13 14.97; O123 -2.39 7.18 15.32"}, {"state": "Al(CH₃)₃", "formula": "AlC₃H₉", "bonded_neighbours_Å": {"Al1": "C2 1.95, C10 1.95, C6 1.95"}, "bader_charges_e": {"Al1": 2.35, "C10": -0.75}}, {"state": "the surface with 1 Al in place of its Zn atom, and 1 CH₃ adsorbed", "formula": "AlZn₆₃CH₃O₆₄", "bonded_neighbours_Å": {"Al128": "O122 1.74, O107 1.84, O110 1.84, C129 1.95"}, "bonds_that_tie_it_to_the_surface_Å": {"Al128": [1.74, 1.84, 1.84]}, "ligands'_bonds_to_metal_atoms_Å": ["CH₃: C129–Al128 1.95"], "bader_charges_e": {"Al128": 2.51, "C129": -0.73, "sum over the ligands": -0.76}, "gap_eV": {"r²SCAN+rVV10": 1.31, "HSE06-D3(BJ)": 2.6}, "band_edges_from_the_vacuum_eV": {"r²SCAN+rVV10": {"highest_filled": -6.06, "lowest_empty": -4.75}, "HSE06-D3(BJ)": {"highest_filled": -6.92, "lowest_empty": -4.31}}, "dipole_e_Å": -0.12, "positions_Å": "O107 -3.82 9.79 14.40; O110 -5.36 7.30 14.41; O122 -2.59 7.30 15.08; Al128 -4.06 8.21 15.32; C129 -4.56 8.52 17.18; H130 -3.82 9.15 17.69; H131 -5.54 9.00 17.29; H132 -4.58 7.58 17.74"}, {"state": "Zn(CH₃)₂", "formula": "ZnC₂H₆", "bonded_neighbours_Å": {"Zn1": "C2 1.91, C6 1.91"}, "bader_charges_e": {"Zn1": 0.8, "C2": -0.37, "C6": -0.37}, "homo_lumo_gap_eV": {"r²SCAN+rVV10": 5.96, "HSE06-D3(BJ)": 6.22}, "positions_Å": "Zn1 8.98 8.11 7.89; C2 10.81 7.90 8.39; H3 11.04 8.45 9.31; H4 11.06 6.85 8.56; H5 11.48 8.27 7.61; C6 7.14 8.33 7.39; H7 6.75 7.42 6.91; H8 6.52 8.53 8.26; H9 7.02 9.15 6.69"}]}, "run_times": ["r²SCAN+rVV10 relaxation in our DFT code, with the learned potential PET-MAD choosing the steps, 2 runs (128 to 132 atoms): 30 to 128 s each on 16 vCPUs (AMD EPYC).", "r²SCAN+rVV10 single point in our DFT code, with a search for lower electronic states, 2 runs (128 to 132 atoms): 71 to 132 s each on 16 vCPUs (AMD EPYC).", "search for low forms with the learned potential PET-MAD and D3(BJ), 3 runs (129 to 132 atoms): 1,742 to 2,092 s each on 16 vCPUs (AMD EPYC, Intel Xeon).", "search for low forms with the learned potential PET-MAD and D3(BJ), 2 runs (128 to 129 atoms): 1,570 to 2,413 s each on 32 vCPUs (AMD EPYC).", "rev-vdW-DF2 single point in our DFT code, with a search for lower electronic states, 2 runs (128 to 132 atoms): 40 to 107 s each on 16 vCPUs (AMD EPYC).", "RPBE single point in our DFT code, with a search for lower electronic states, 2 runs (128 to 132 atoms): 31 to 59 s each on 16 vCPUs (AMD EPYC).", "HSE06-D3(BJ) single point in our DFT code, with a search for lower electronic states, 2 runs (128 to 132 atoms): 13 to 25 s each on one H200.", "ωB97M-V single point in our DFT code, with a search for lower electronic states (128 atoms): 30 s on one H100.", "search for a molecule's low forms with the learned potential OrbMol-v2, 2 runs (9 to 13 atoms): 13 to 18 s each on 8 vCPUs (AMD EPYC, Intel Xeon).", "r²SCAN+rVV10 relaxation of a molecule in our DFT code, with the learned potential OrbMol-v2 choosing the steps, 2 runs (9 to 13 atoms): 20 s each on 16 vCPUs (AMD EPYC).", "r²SCAN+rVV10 single point of a molecule in our DFT code, with a search for lower electronic states, 2 runs (9 to 13 atoms): 43 to 50 s each on 8 vCPUs (AMD EPYC).", "rev-vdW-DF2 single point of a molecule in our DFT code, with a search for lower electronic states, 2 runs (9 to 13 atoms): 28 to 33 s each on 8 vCPUs (AMD EPYC).", "RPBE single point of a molecule in our DFT code, with a search for lower electronic states, 2 runs (9 to 13 atoms): 15 to 19 s each on 8 vCPUs (AMD EPYC).", "HSE06-D3(BJ) single point of a molecule in our DFT code, with a search for lower electronic states, 2 runs (9 to 13 atoms): 36 to 41 s each on 8 vCPUs (AMD EPYC).", "a run of our DFT code that needed more memory, 2 runs (9 to 13 atoms): 31 to 50 s each on 8 vCPUs (AMD EPYC).", "ωB97M-V single point of a molecule in our DFT code, with a search for lower electronic states, 2 runs (9 to 13 atoms): 18 to 19 s each on one H200.", "ωB97M-V single point in our DFT code, with a search for lower electronic states (132 atoms): 36 s on one H200."]}